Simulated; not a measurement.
{"formula": "Ag2S", "space_group": "P4/nmm", "property": "Bader charges", "method": {"name": "r²SCAN, with Bader's analysis of the density", "program": "our DFT code", "known_error": "In our tests on over 100 crystals, our DFT code's and VASP's mean charges of an element differed by 0.01 e in the median, and by about 0.3 e at most, in perchlorates, where our DFT code's match a calculation with all the electrons."}, "notes": ["A Bader charge is not an oxidation state: in a salt it's usually smaller, and in an alloy it also counts how the atoms share the space.", "Our own script averages the atoms' charges, and gives any maximum of the density on a bond between two like atoms of a non-metal or metalloid to those atoms.", "The remaining notes are on the crystal's structure and ground state.", "r²SCAN puts Cu's and Ag's filled d levels too high, so such a compound's gap is typically 0.6 to 1.1 eV too narrow, and can close."], "values": {"mean_charges_e": {"Ag": 0.33, "S": -0.66}, "mean_basin_volumes_Å3": {"Ag": 22.0, "S": 23.7}}, "structure": {"origin_choice": 2, "cell": {"a": 5.816, "c": 4.005}, "sites": [["Ag", "4d", 0, 0, 0], ["S", "2c", 0.25, 0.25, 0.3277]], "relaxed_in": "r²SCAN", "starting_structure": "a calculated one from the Materials Project"}, "ground_state": {"method": "r²SCAN", "program": "our DFT code", "energy_above_hull_meV_per_atom": 15, "magnetic_order": "none"}, "notes_on_the_results": {"notes": ["The remaining notes are on the crystal's structure and ground state.", "The crystal's relaxation began in space group P2_1 with 6 atoms in the primitive cell, and ended within 0.03 Å of the higher symmetry of space group P4/nmm.", "The crystal lies 15 meV per atom above another structure of this formula, one from the Materials Project in space group Cmcm."]}, "run_times": {"this_property": ["Our DFT code, r²SCAN single point with Bader charges (6 atoms, 280 k-points): 22 s on 4 vCPUs (AMD EPYC)."]}}